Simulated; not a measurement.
{"formula": "Rh2SnTe", "space_group": "P2_1/c", "property": "electric field gradients and quadrupole couplings", "method": {"name": "r²SCAN", "program": "dft", "known_error": "In our tests on 74 crystals, 83 quadrupole couplings of various elements lay typically 10% from the measured ones, and within 25% four times in five, though small ones can be far off."}, "notes": ["The gradients are for atoms at rest. Vzz is the tensor's principal value of largest size. A site's number counts its element's sites in the structure's order.", "Spin–orbit coupling is left out, which can move the gradients at and beside Sn and Te. In our tests it moved some heavy elements' by next to nothing, and Bi's in Bi₂Se₃ by over half."], "caution": "Some of these results are doubtful; see the notes after them.", "structure": {"cell": {"a": 7.889, "b": 6.412, "c": 5.968, "beta": 90.11}, "sites": [["Rh", "4e", 0.121, 0.1995, 0.0086], ["Rh", "4e", 0.3706, 0.6959, 0.4942], ["Sn", "4e", 0.3797, 0.0994, 0.2988], ["Te", "4e", 0.1327, 0.5843, 0.1995]], "relaxed_in": "r²SCAN", "starting_structure": "a calculated one from the Alexandria database"}, "values": {"sites": {"Rh1": {"Vzz_1e21_V_per_m2": 2.46, "asymmetry": 0.88, "Vzz_axis": "at 36° to its shortest bond (to Te)"}, "Rh2": {"Vzz_1e21_V_per_m2": 1.33, "asymmetry": 0.41, "Vzz_axis": "at 81° to its shortest bond (to Sn)"}, "Sn": {"Vzz_1e21_V_per_m2": 13.0, "asymmetry": 0.63}, "Te": {"Vzz_1e21_V_per_m2": -9.73, "asymmetry": 0.98}}}, "ground_state": {"method": "r²SCAN", "program": "dft", "energy_above_hull_meV_per_atom": 27, "magnetic_order": "none"}, "notes_on_the_results": {"notes": ["At Rh2, a coarser mesh of k-points changes the gradient by 5%.", "By Löwdin's projections, Rh1's d orbitals hold 8.52 electrons, and dxy + dx²−y² − (dxz + dyz)/2 − dz² is +0.08, with z along the axis of Vzz; Rh2's d orbitals hold 8.52 electrons, and dxy + dx²−y² − (dxz + dyz)/2 − dz² is −0.01, with z along the axis of Vzz. These counts move charge from anions to cations, so they compare only between sites with like neighbours, and to about 0.03 electron. A positive imbalance makes Vzz more positive, but uneven p orbitals, which aren't counted, often outweigh it.", "At Sn and Te, a coarser mesh of k-points may change the gradient by up to a quarter, or by 0.04 × 10²¹ V/m² where it is small.", "Where the asymmetry is near 1, Vzz's sign and axis say little."]}, "run_times": {"this_property": ["r²SCAN single point with electric field gradients, 2 runs (16 atoms): 29 s (280 k-points) and 33 s (648 k-points) on 16 vCPUs (Intel Xeon).", "r²SCAN single point (16 atoms, 280 k-points): 36 s on 16 vCPUs (Intel Xeon).", "Together these used 26 vCPU-minutes."]}}